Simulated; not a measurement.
{"formula": "C22H12F8N6NiO2", "space_group": "P-1", "property": "electric field gradients and quadrupole couplings", "method": {"name": "r²SCAN+rVV10", "program": "our DFT code", "known_error": "In our tests on 74 crystals, 83 quadrupole couplings of various elements lay typically 10% from the measured ones, and within 25% four times in five, though small ones can be far off."}, "notes": ["The gradients are for atoms at rest. Vzz is the tensor's principal value of largest size. A coupling is the size of eQVzz/h, for the isotope's tabulated quadrupole moment Q (Stone, IAEA, INDC(NDS)-0833, 2021). A site's number counts its element's sites in the structure's order.", "The gradient at Ni is less sure than the known error says. In our repeats of gradients over 0.3 × 10²¹ V/m² that passed our other checks, our DFT code's and VASP's sizes differed by over a quarter at 17 of 48 sites of Ni and 12 of 44 of Ir, against 4% of all others.", "Our tests had no ²H, and no ¹⁴N in a molecule. Where water or a CH₃, NH₃ or NH₄ group turns, a measured coupling is an average, and can be far smaller."], "caution": "Some of these results are doubtful; see the notes after them.", "structure": {"cell": {"a": 5.52, "b": 8.794, "c": 11.018, "alpha": 101.29, "beta": 103.35, "gamma": 101.65}, "sites": [["Ni", "1a", 0, 0, 0], ["C", "2i", 0.0085, 0.9641, 0.2552], ["C", "2i", 0.0882, 0.8793, 0.3571], ["C", "2i", 0.1428, 0.2485, 0.6399], ["C", "2i", 0.2331, 0.8651, 0.8055], ["C", "2i", 0.2634, 0.4341, 0.2064], ["C", "2i", 0.3464, 0.3829, 0.099], ["C", "2i", 0.3459, 0.3867, 0.3186], ["C", "2i", 0.3663, 0.7871, 0.9864], ["C", "2i", 0.3974, 0.7581, 0.7784], ["C", "2i", 0.4846, 0.7116, 0.6728], ["C", "2i", 0.4824, 0.7111, 0.8908], ["O", "2i", 0.4034, 0.7707, 0.0963], ["N", "2i", 0.0719, 0.9339, 0.1488], ["N", "2i", 0.1362, 0.9324, 0.7176], ["N", "2i", 0.2129, 0.8785, 0.9294], ["H", "2i", 0.0815, 0.3099, 0.5662], ["H", "2i", 0.1653, 0.967, 0.4508], ["H", "2i", 0.1896, 0.8575, 0.1484], ["H", "2i", 0.2405, 0.8242, 0.3382], ["H", "2i", 0.2251, 0.3358, 0.7333], ["H", "2i", 0.2936, 0.1939, 0.6178], ["F", "2i", 0.0951, 0.5227, 0.2011], ["F", "2i", 0.2489, 0.4207, 0.9906], ["F", "2i", 0.2532, 0.4327, 0.4168], ["F", "2i", 0.4223, 0.7588, 0.5651]], "relaxed_in": "r²SCAN+rVV10", "starting_structure": "a measured one from the Crystallography Open Database"}, "values": {"sites": {"Ni": {"Vzz_1e21_V_per_m2": -15.5, "asymmetry": 0.43, "isotope": "61Ni", "quadrupole_coupling_size_MHz": 60.6, "highest_NQR_line_MHz": 31.2}, "C1": {"Vzz_1e21_V_per_m2": 3.6, "asymmetry": 0.48}, "C2": {"Vzz_1e21_V_per_m2": -0.93, "asymmetry": 0.87}, "C3": {"Vzz_1e21_V_per_m2": 1.16, "asymmetry": 0.16}, "C4": {"Vzz_1e21_V_per_m2": 2.67, "asymmetry": 0.77}, "C5": {"Vzz_1e21_V_per_m2": 3.97, "asymmetry": 0.59}, "C6": {"Vzz_1e21_V_per_m2": 3.63, "asymmetry": 0.88}, "C7": {"Vzz_1e21_V_per_m2": 3.99, "asymmetry": 0.6}, "C8": {"Vzz_1e21_V_per_m2": 3.19, "asymmetry": 0.51}, "C9": {"Vzz_1e21_V_per_m2": 1.63, "asymmetry": 0.47}, "C10": {"Vzz_1e21_V_per_m2": 3.69, "asymmetry": 0.79}, "C11": {"Vzz_1e21_V_per_m2": 1.49, "asymmetry": 0.47}, "O": {"Vzz_1e21_V_per_m2": -15.2, "asymmetry": 0.05, "isotope": "17O", "quadrupole_coupling_size_MHz": 9.44, "highest_NQR_line_MHz": 2.83}, "N1": {"Vzz_1e21_V_per_m2": -2.75, "asymmetry": 0.17, "Vzz_axis": "at 39° to the line to its nearest atom, an H", "isotope": "14N", "quadrupole_coupling_size_MHz": 1.36, "highest_NQR_line_MHz": 1.07}, "N2": {"Vzz_1e21_V_per_m2": -8.34, "asymmetry": 0.17, "Vzz_axis": "at 60° to its shortest bond (to C)", "isotope": "14N", "quadrupole_coupling_size_MHz": 4.12, "highest_NQR_line_MHz": 3.26}, "N3": {"Vzz_1e21_V_per_m2": 4.32, "asymmetry": 0.44, "Vzz_axis": "at 38° to its shortest bond (to C)", "isotope": "14N", "quadrupole_coupling_size_MHz": 2.13, "highest_NQR_line_MHz": 1.83}, "H1": {"Vzz_1e21_V_per_m2": 2.85, "asymmetry": 0.03, "isotope": "2H", "quadrupole_coupling_size_MHz": 0.197, "highest_NQR_line_MHz": 0.149}, "H2": {"Vzz_1e21_V_per_m2": 2.74, "asymmetry": 0.01, "isotope": "2H", "quadrupole_coupling_size_MHz": 0.19, "highest_NQR_line_MHz": 0.143}, "H3": {"Vzz_1e21_V_per_m2": 2.81, "asymmetry": 0.14, "isotope": "2H", "quadrupole_coupling_size_MHz": 0.194, "highest_NQR_line_MHz": 0.152}, "H4": {"Vzz_1e21_V_per_m2": 2.75, "asymmetry": 0.04, "isotope": "2H", "quadrupole_coupling_size_MHz": 0.19, "highest_NQR_line_MHz": 0.145}, "H5": {"Vzz_1e21_V_per_m2": 2.82, "asymmetry": 0.04, "isotope": "2H", "quadrupole_coupling_size_MHz": 0.195, "highest_NQR_line_MHz": 0.148}, "H6": {"Vzz_1e21_V_per_m2": 2.82, "asymmetry": 0.03, "isotope": "2H", "quadrupole_coupling_size_MHz": 0.195, "highest_NQR_line_MHz": 0.148}, "F1": {"Vzz_1e21_V_per_m2": 28.7, "asymmetry": 0.18}, "F2": {"Vzz_1e21_V_per_m2": 28.5, "asymmetry": 0.2}, "F3": {"Vzz_1e21_V_per_m2": 28.8, "asymmetry": 0.15}, "F4": {"Vzz_1e21_V_per_m2": 28.6, "asymmetry": 0.21}}}, "ground_state": {"method": "r²SCAN+rVV10", "program": "our DFT code", "energy_above_hull_meV_per_atom": 315, "magnetic_order": "none"}, "notes_on_the_results": {"notes": ["By Löwdin's projections, N1's p orbital along the axis of Vzz holds 1.49 electrons, and the two across it 1.33 each on average; N2's p orbital along the axis of Vzz holds 1.61 electrons, and the two across it 1.18 each on average; N3's p orbital along the axis of Vzz holds 1.16 electrons, and the two across it 1.45 each on average. These counts move charge from anions to cations, so they compare only between sites with like neighbours, and to about 0.03 electron. In our tests such counts followed large changes of a gradient, but not always those of about 10%.", "Where the asymmetry is near 1, Vzz's sign and axis say little.", "The remaining notes are on the crystal's structure and ground state.", "Its volume ends 5% smaller than in the measured structure from which it began. The calculation leaves out thermal and zero-point expansion.", "In our tests on crystals of molecules, so narrow a gap in r²SCAN+rVV10 was typically 40 to 50% narrower than HSE06's."]}, "run_times": {"this_property": ["Our DFT code, r²SCAN+rVV10 single point with electric field gradients (51 atoms, 84 k-points): 43 s on 16 vCPUs (Intel Xeon).", "Our DFT code, r²SCAN+rVV10 single point (51 atoms, 84 k-points): 43 s on 16 vCPUs (AMD EPYC).", "Together these used 23 vCPU-minutes."]}}